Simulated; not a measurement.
{"formula": "Y2SiO5", "space_group": "P2_1/c", "property": "Seebeck coefficient against doping and temperature", "of": {"carriers": "electrons"}, "method": {"name": "Boltzmann equation at a constant relaxation time, on r²SCAN's bands with spin–orbit coupling", "program": "The DFT code and BoltzTraP2 26.3.1", "known_error": "In our only tests with gaps over 1 eV in r²SCAN, on three oxides and TiCoSb, whose gaps reach 2.2 eV, it fell short of all 14 measured coefficients, typically by a third. Our checks add no k-points between the lines that a note describes, so a value can occasionally be off by several times what they show, above all where many bands cross near an edge, as in a supercell."}, "notes": ["Each mass is that of one parabolic band with as many electrons and the same conductivity or Seebeck coefficient.", "The values without an axis are for grains of all orientations side by side. In so low a symmetry the axes are the conductivity's principal ones, which are found anew at each doping and temperature.", "While one sign of carrier conducts, the coefficient depends on how the relaxation time changes with energy, and not on its length. The second set of values has scattering in proportion to the density of states, which in doped crystals missed measurements by more, nearly always falling short, and sometimes had the wrong sign.", "Doping only moves the Fermi level in the static crystal's bands, which is crude at 10²¹ per cm³. Phonon drag and polarons are left out, and whether the crystal can be so doped or so heated isn't calculated.", "The remaining notes are on the crystal's structure and ground state.", "The gap in r²SCAN is typically 20 to 30% too narrow, by our tests."], "caution": "Some of these results are doubtful; see the notes after them.", "values": {"net_doping_per_cm3": [1e+18, 1e+19, 1e+20, 1e+21], "seebeck_coefficient_microvolt_per_K": {"300 K": [-543, -347, -172, -71], "600 K": [-672, -475, -284, -127], "900 K": [-743, -545, -349, -171]}, "seebeck_coefficient_with_scattering_by_density_of_states_microvolt_per_K": {"300 K": [-466, -270, -92, 0], "600 K": [-577, -379, -187, -39], "900 K": [-649, -451, -256, -87]}, "seebeck_coefficient_by_axis_microvolt_per_K": {"best conducting": {"300 K": [-552, -356, -181, -70], "600 K": [-674, -476, -284, -120], "900 K": [-734, -536, -339, -155]}, "second": {"300 K": [-532, -336, -160, -83], "600 K": [-687, -489, -300, -154], "900 K": [-774, -576, -382, -209]}, "third": {"300 K": [-540, -345, -172, -59], "600 K": [-654, -457, -265, -109], "900 K": [-722, -523, -328, -149]}}, "conductivity_over_relaxation_time_1e18_per_ohm_m_s": {"300 K": [0.015, 0.15, 1.3, 7.6], "600 K": [0.0092, 0.092, 0.87, 6.2], "900 K": [0.0065, 0.065, 0.63, 5.2]}, "conductivity_over_relaxation_time_by_axis_1e18_per_ohm_m_s": {"best conducting": {"300 K": [0.02, 0.2, 1.8, 11], "600 K": [0.013, 0.13, 1.2, 9.1], "900 K": [0.0091, 0.091, 0.88, 7.1]}, "second": {"300 K": [0.013, 0.13, 1.1, 5.9], "600 K": [0.0073, 0.073, 0.69, 5.4], "900 K": [0.0057, 0.057, 0.56, 5.0]}, "third": {"300 K": [0.012, 0.11, 0.98, 5.3], "600 K": [0.0072, 0.071, 0.66, 4.2], "900 K": [0.0046, 0.046, 0.44, 3.3]}}, "fermi_level_above_the_conduction_band_bottom_eV": {"300 K": [-0.1, -0.04, 0.03, 0.15], "600 K": [-0.28, -0.16, -0.03, 0.12], "900 K": [-0.49, -0.31, -0.13, 0.08]}, "conductivity_mass_in_electron_masses": {"300 K": [1.9, 1.9, 2.2, 3.7], "600 K": [3.1, 3.1, 3.3, 4.5], "900 K": [4.3, 4.4, 4.5, 5.5]}, "seebeck_mass_in_electron_masses": {"300 K": [1.5, 1.5, 1.6, 2.4], "600 K": [2.0, 2.0, 2.1, 2.4], "900 K": [2.3, 2.3, 2.3, 2.5]}, "highest_power_factor_over_relaxation_time_1e10_W_per_m_K2_s": {"300 K": 4.1, "600 K": 10, "900 K": 15}, "doping_at_that_power_factor_per_cm3": {"300 K": 4e+20, "600 K": 7e+20, "900 K": 1e+21}, "seebeck_coefficient_at_that_power_factor_microvolt_per_K": {"300 K": -106, "600 K": -152, "900 K": -171}, "gap_of_these_bands_eV": 5.41}, "structure": {"cell": {"a": 9.051, "b": 6.872, "c": 6.689, "beta": 106.13}, "sites": [["Y", "4e", 0.0268, 0.1253, 0.2325], ["Y", "4e", 0.3763, 0.1394, 0.0621], ["Si", "4e", 0.2995, 0.5884, 0.0277], ["O", "4e", 0.1153, 0.6352, 0.9922], ["O", "4e", 0.1139, 0.119, 0.94], ["O", "4e", 0.292, 0.0713, 0.3404], ["O", "4e", 0.3747, 0.0487, 0.728], ["O", "4e", 0.3961, 0.7188, 0.5216]], "relaxed_in": "r²SCAN", "starting_structure": "a calculated one from the Open Quantum Materials Database"}, "ground_state": {"method": "r²SCAN", "program": "dft", "energy_above_hull_meV_per_atom": 12, "magnetic_order": "none"}, "notes_on_the_results": {"notes": ["The bands have a gap of 5.41 eV, against a gap of 5.41 eV without spin–orbit coupling.", "Within 0.3 eV of their bottom, the conduction bands have minima at Γ (one valley) and at the zone-boundary point k = (0, 0.5, 0.5) (one valley, 0.23 eV higher). Here k is in the reciprocal axes of the conventional cell. Valleys with a barrier of under 15 meV between them count as one. Where two bands cross, the interpolation can make the crossing look like a valley.", "The sums count the calculated bands' states within 1.2 eV of the band edges, with BoltzTraP2's limit on the Fermi function's argument (fd._FD_XMAX) set to 60. For the second set, our script finds the mean squared velocity at each energy in bins of 0.005 meV, on up to eight randomly shifted k-meshes.", "BoltzTraP2 interpolated the bands from 363 k-points that symmetry leaves distinct, and misses further points near the edges by about 1 meV. The crystal's lattice planes lie up to 8.7 Å apart, so each k-point near a band edge was put on a line of 12 across the zone, at right angles to those planes. As a check, the sums were repeated with lines of half as many, and with a Fourier series that is smoother from one line to the next, each time with other random shifts. That changes the given tables of Seebeck coefficients and conductivities by 2% or less, with a coefficient's size taken as at least 86 μV/K and at most 500.", "The highest power factor is sought among the dopings of 10¹⁷ to 10²¹ per cm³ that give the coefficient the carriers' own sign, and leave the Fermi level within 0.5 eV of the gap. At 900 K it is still rising at one of those limits.", "The remaining notes are on the crystal's structure and ground state.", "The crystal lies 12 meV per atom above another structure of this formula, a measured one (COD 1542007) in space group C2/c."]}, "run_times": {"this_property": ["r²SCAN+SOC single point with band energies, 5 runs (32 atoms, 24 k-points): from 31 s (bands at 13 k-points) to 5.3 min (bands at 130 k-points) on 16 vCPUs, summing to 12 min.", "BoltzTraP2, band interpolation and Boltzmann transport, 3 runs (32 atoms, 26 bands): from 37 s to 39 s (both of those: 363 irreducible k-points) on 4 vCPUs (AMD EPYC), summing to 1.9 min.", "BoltzTraP2, band interpolation and search for valleys (32 atoms, 26 bands, 109 irreducible k-points): 2 s on 4 vCPUs (Intel Xeon).", "Together these used 3.3 vCPU-hours."]}}